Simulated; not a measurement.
{"formula": "Co2In3", "space_group": "C2/m", "property": "relaxed structure and formation energy", "method": {"name": "r²SCAN", "program": "dft", "known_error": "On magnetic metals in our tests, it missed measured formation enthalpies by 0.08 eV per atom and volumes by 2% on average. Its competing phases and elements may have used any of our builds. Put on one zero, their energies agreed within 0.13 meV per atom in nine of ten, but about one magnetic run in fifty ended in another state."}, "notes": ["A learned potential took the relaxation's first steps, and DFT finished it. No distortion of lower symmetry was looked for, except any that an order of spins or orbitals brings, so the crystal may be unstable against one.", "The hull is built from a list of measured and predicted phases of these elements, in the same method. Most of those were relaxed by a learned potential and then loosely by DFT, which in a few left the potential's cell as it was.", "In our tests the cohesive energies of 22 transition metals missed by 0.4 eV per atom on average, and a compound carries its elements' errors in proportion.", "The states at the Fermi level are averaged over about 0.1 eV.", "A label such as In1 counts that element's sites, in the structure's order.", "r²SCAN puts the magnetic metals Cr, Fe and Co too low in energy beside many of their compounds, so one that has been made can seem unstable, most of all where that element is among its competing phases. In our tests, the formation energies of CoSb, Co₂P, Zr₂Co, HfCo₂, FeGe, FeSi and Cr₃Si lay about 0.1 to 0.2 eV per atom above measured ones, but those of Pt's alloys with Cr or Fe (CrPt₃, FePt, FePt₃ and Fe₃Pt) lay about as far below.", "r²SCAN can give a metal moments that are too large, or that the real one lacks, and can choose the wrong order."], "caution": "Some of these results are doubtful; see the notes after them.", "values": {"formation_energy_eV_per_atom": 0.077, "energy_above_hull_meV_per_atom": 86, "cohesive_energy_eV_per_atom": 3.25, "band_gap_eV": 0.0, "states_at_fermi_level_per_eV_per_atom": 0.33, "unenhanced_sommerfeld_coefficient_mJ_per_K2_per_mol_of_atoms": 0.78, "density_g_per_cm3": 8.38, "volume_Å3_per_atom": 18.32, "magnetic_order": "antiferromagnetic", "kind_of_order_is_decided_in_this_method": true, "net_moment_μB_per_formula_unit": 0.0, "dimensions_of_bonding": 3, "is_polar": false, "nearest_neighbours_Å": {"Co–Co": 2.52, "Co–In": 2.6}, "neighbours": {"Co": "3 Co (1 at 2.52 and 2 at 3.07 Å) and 8 In at 2.60 to 2.94 Å", "In1": "6 Co (4 at 2.61 and 2 at 2.76 Å) and 6 In (2 at 3.08 and 4 at 3.30 Å)", "In2": "5 Co at 2.60 to 2.94 Å and 6 In at 2.93 to 3.30 Å"}, "lowest_mixture_of_other_formulas": [{"formula": "CoIn3", "space_group": "P4_2/mnm", "share_of_atoms": 0.8, "formation_energy_eV_per_atom": -0.011, "structure_is_from": "the Materials Project"}, {"formula": "Co", "share_of_atoms": 0.2}], "energy_above_that_mixture_meV_per_atom": 86}, "structure": {"cell": {"a": 7.535, "b": 4.576, "c": 5.314, "beta": 91.65}, "sites": [["Co", "4i", 0.3533, 0, 0.8794], ["In", "2a", 0, 0, 0], ["In", "4i", 0.3246, 0, 0.3664]], "relaxed_in": "r²SCAN", "before_relaxation": {"source": "a calculated one from the Alexandria database", "space_group": "P-3m1", "cell": {"a": 4.4, "c": 5.349}, "sites": [["Co", "2d", "1/3", "2/3", 0.1348], ["In", "1a", 0, 0, 0], ["In", "2d", "1/3", "2/3", 0.6429]]}}, "notes_on_the_results": {"notes": ["The crystal's relaxation began in space group P-3m1 with 5 atoms in the primitive cell, and didn't keep that symmetry.", "The formation energy is relative to ferromagnetic fcc Co (lower in r²SCAN than its usual form) and tetragonal In.", "No other structure of this formula was found to lie lower.", "Against the structure on which the magnetic orders were first compared, the lowest one's relaxation strains the crystal by up to 4.0% and shifts atoms by up to 0.19 Å."]}, "run_times": {"relaxation_and_ground_state": ["The learned potential PET-OMat, first guess at the structure, which DFT may not use (5 atoms): 10 s on 4 vCPUs (AMD EPYC).", "r²SCAN single point, 16 runs: from 4 s (5 atoms, 135 k-points, spin-polarised) to 69 s (10 atoms, 224 k-points, spin-polarised, light settings) on 4 vCPUs, summing to 5.7 min.", "r²SCAN single point, 2 runs (10 atoms, spin-polarised, light settings): 18 s (256 k-points) and 23 s (224 k-points) on 16 vCPUs (Intel Xeon).", "r²SCAN single point (20 atoms, 112 k-points, spin-polarised, light settings): 4 s on one H100 GPU.", "r²SCAN relaxation, 3 runs (spin-polarised): from 16 s (5 atoms, 525 k-points, 5 steps) to 1.8 min (10 atoms, 240 k-points, 7 steps) on 4 vCPUs (Intel Xeon), summing to 3.9 min.", "r²SCAN relaxation, 2 runs (spin-polarised): 9 s (5 atoms, 1,152 k-points, 4 steps) and 2.2 min (20 atoms, 120 k-points, 6 steps) on 16 vCPUs (Intel Xeon).", "r²SCAN relaxation (10 atoms, 192 k-points, spin-polarised, 6 steps): 4 s on one H100 GPU.", "r²SCAN single point with band energies (10 atoms, 480 k-points, bands at 327 k-points, spin-polarised): 32 s on 16 vCPUs (Intel Xeon).", "Together these used 97 vCPU-minutes and 8 s of an H100."]}}